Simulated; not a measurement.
{"material": "amorphous SiO₂/largely crystalline HfO₂ with an oxide layer of 75% Ti and 25% Sr", "family": "dipole layers between amorphous silica and largely crystalline hafnia", "design": {"dopant": "Ti", "codopant": "Sr", "share": 25}, "added_cations_1e14_per_cm2": {"Sr": 1.81, "Ti": 5.44}, "method": "Learned potentials made this structure. NEP89 quenched the two films, and PET-MAD relaxed them, and then, with every mass set to 25 u, melted the middle of the stack at 5000 K, held it at 3200 K for 4.5 ps, cooled it to 1400 K in 9 ps and then to 100 K, and relaxed it. r²SCAN at 500 eV (PAW, Γ point, dipole correction) then relaxed it for up to 12 steps, towards 0.12 eV/Å. Atoms tagged 0 stayed where the potentials put them, and those tagged 2 moved as one body. The undoped stacks' and crystalline oxides' values were calculated beforehand in the DFT code, with the same PAW files. A threshold shift is the vacuum step of a blank, which is the same stack with a layer of HfO₂, less this stack's.", "check_against_measurements": "This method missed its check: for six elements, differences between mean shifts were 0.32 V off, where 0.25 was allowed and predicting no change gives 0.44. That supports a large change's direction, and not its size. The other quantities are unchecked. Measured with Sr alone, in other stacks: the most negative of five caps of unknown dose (Kirsch et al., Applied Physics Letters, 2008), whose shifts were 0.25 to 0.6 V in size (Sivasubramani et al., VLSI Symposium 2007). Measured with Ti alone, in other stacks: about +0.25 V for 1 nm of its oxide (Maeng et al., Applied Physics Letters 96, 082905, 2010).", "limits": "There is no silicon channel, gate metal or fixed charge, and the layer was put at the interface by hand. The potentials have no explicit long-range electrostatics. PET-MAD's energies favour large dipoles more than r²SCAN's do, so it probably exaggerates differences between layers. The slab's free faces can set its gap. The melt's height is fixed by an assumed volume for each oxide, which the added thickness mostly repeats.", "note": "This is one small glass. Its step scatters from glass to glass by 0.6 to 1.2 V, depending on the layer, so only the mean of many is a prediction. A state's shares are as the DFT code divides it among the atoms, and another division would give other shares.", "zero_of_the_shifts": "The blank only adds HfO₂ to HfO₂, which should shift nothing, yet its vacuum step lies 0.26 ± 0.05 V from that of the stack with no layer, for an unknown cause. So the zero of these shifts is unsure by about that much, and those from the blank were mostly more negative than the measured ones.", "threshold_shift_of_all_cells_V": {"mean": -0.443, "standard_error": 0.079, "cells": 128, "mean_from_the_stack_with_no_layer": -0.178}, "r2SCAN": {"vacuum_step_hafnia_less_silica_eV": -1.539, "slab_gap_eV": 3.381, "highest_filled_state_shares": {"O": 0.94, "Si": 0.01, "Hf": 0.02, "Ti": 0.03, "Sr": 0.0}, "lowest_empty_state_shares": {"O": 0.2, "Si": 0.0, "Hf": 0.03, "Ti": 0.77, "Sr": 0.0}, "threshold_shift_V": -0.464, "largest_force_left_eV_per_angstrom": 0.222, "dopants": {"Sr": {"effective_coordination_number": 5.28, "oxygen_bond_angstrom": 2.57, "share_of_its_oxygens_on_Si": 0.5, "share_of_its_oxygens_on_Hf": 0.33}, "Ti": {"effective_coordination_number": 4.53, "oxygen_bond_angstrom": 1.877, "share_of_its_oxygens_on_Si": 0.48, "share_of_its_oxygens_on_Hf": 0.3}}, "Si_O_Si_bridges": 42, "oxygens_on_one_Si": 12, "O_O_bonds": 0}, "structure_from_the_learned_potentials": {"cell_angstrom": [10.5, 10.5, 30.0], "elements": "O O Si O Si Si Si O O O O Si O O O O O O O Si O Si O Si O Si Si O O Si O Si O O O O O Si O O Si O Si Si O O Si O O O O Si Si O O O Si O Si O O O O O O O O Si O Si Si O Hf O O Hf O Hf O O Hf O Hf O O O O O Hf Hf O O Hf O O O O Hf O O Hf O O O O O O O Hf Hf O O O O Hf O Hf O Hf Hf O O Hf Hf Hf O O Hf O O Hf O Hf O O O O Hf O Hf O O O O O Ti O Sr O O O Ti Ti Ti O O Ti O Ti O O O O Sr O O", "tags": "0111000110110110100101010110110110111100010001011111101100011000100111012211111112222121122112112121121111221221212222211222112122222111221121211111111111111111111111", "positions_angstrom": [[1.367, 3.552, 9.414], [0.731, 5.017, 11.596], [6.919, 4.775, 9.947], [5.997, 4.831, 13.82], [2.68, 0.043, 7.619], [1.785, 3.06, 7.918], [7.221, 2.867, 6.303], [4.779, 9.982, 12.925], [6.486, 8.6, 11.551], [1.906, 1.447, 7.851], [6.639, 0.678, 11.525], [4.998, 8.527, 12.201], [5.672, 4.278, 9.006], [1.256, 7.713, 17.279], [7.512, 6.934, 13.455], [3.459, 10.0, 8.965], [2.52, 0.875, 13.663], [0.466, 3.497, 6.993], [2.461, 7.602, 8.945], [1.499, 10.118, 13.634], [6.526, 1.433, 5.902], [10.26, 8.34, 17.345], [8.234, 2.994, 7.655], [7.396, 9.826, 10.969], [9.153, 5.465, 6.925], [7.007, 5.568, 12.762], [7.553, 1.917, 14.531], [6.089, 9.77, 7.136], [8.952, 9.718, 11.401], [5.507, 0.906, 12.671], [8.081, 5.749, 9.243], [10.455, 9.071, 11.22], [2.042, 2.614, 11.659], [5.876, 3.805, 6.516], [8.488, 8.901, 14.68], [10.394, 7.499, 11.605], [6.364, 5.627, 11.248], [0.923, 3.541, 10.971], [10.291, 7.312, 8.238], [7.688, 7.738, 7.713], [4.943, 3.433, 7.826], [9.985, 9.802, 16.654], [8.811, 6.591, 8.046], [9.366, 3.856, 6.773], [3.839, 0.305, 6.471], [3.852, 8.352, 11.087], [5.399, 0.698, 6.868], [3.082, 5.742, 15.272], [9.793, 3.776, 18.829], [7.903, 5.541, 15.658], [2.08, 8.854, 14.416], [0.629, 6.355, 12.515], [8.556, 3.285, 11.857], [5.242, 8.067, 8.926], [7.54, 3.397, 10.591], [10.284, 6.312, 13.934], [3.756, 8.474, 9.497], [8.5, 3.417, 5.383], [6.584, 8.789, 8.303], [4.46, 2.1, 12.468], [2.149, 6.712, 12.878], [1.533, 9.385, 7.322], [3.312, 3.668, 7.616], [7.314, 9.8, 9.352], [6.22, 1.07, 14.145], [0.505, 9.265, 9.715], [5.182, 1.82, 8.058], [9.414, 10.108, 15.183], [8.236, 2.279, 13.112], [2.897, 2.303, 12.984], [1.046, 8.33, 8.501], [1.071, 9.82, 12.101], [8.538, 9.652, 23.082], [5.04, 0.588, 24.61], [8.552, 6.824, 20.86], [1.593, 0.184, 19.27], [1.603, 1.646, 20.667], [5.195, 5.388, 18.981], [1.46, 4.16, 20.706], [1.813, 2.218, 16.266], [10.293, 2.726, 20.452], [10.285, 5.52, 22.801], [1.533, 4.401, 23.086], [3.288, 0.264, 22.798], [3.286, 5.512, 22.792], [8.548, 9.372, 20.958], [10.288, 0.269, 22.79], [8.422, 4.734, 12.568], [1.697, 5.466, 18.89], [6.787, 6.988, 24.183], [1.535, 0.586, 24.611], [3.425, 4.251, 18.988], [5.234, 0.127, 19.121], [1.533, 3.028, 24.561], [5.389, 5.35, 16.972], [1.438, 9.394, 20.852], [5.032, 3.03, 24.565], [8.506, 5.347, 19.392], [3.285, 2.986, 22.604], [5.127, 9.365, 20.919], [6.774, 2.726, 20.484], [8.534, 5.84, 24.617], [10.298, 1.118, 18.909], [2.12, 10.241, 17.243], [3.322, 6.822, 18.617], [3.429, 9.337, 19.079], [10.286, 8.243, 22.604], [6.786, 8.241, 22.6], [6.816, 7.958, 20.467], [10.287, 6.99, 24.189], [5.036, 5.838, 24.606], [6.939, 6.594, 18.928], [10.288, 2.993, 22.603], [6.866, 9.324, 18.929], [3.287, 6.985, 24.179], [3.286, 8.237, 22.596], [10.288, 1.736, 24.184], [6.788, 0.269, 22.793], [6.787, 1.734, 24.188], [3.328, 2.882, 20.454], [8.526, 4.122, 21.008], [8.538, 0.586, 24.61], [1.536, 9.651, 23.082], [3.287, 1.735, 24.189], [10.361, 7.774, 20.574], [5.074, 4.112, 20.934], [8.536, 8.282, 24.556], [3.4, 7.915, 20.522], [5.036, 8.28, 24.554], [8.538, 3.028, 24.558], [5.036, 4.397, 23.086], [6.787, 5.516, 22.794], [8.537, 4.403, 23.088], [1.68, 6.847, 20.639], [4.197, 2.955, 16.311], [7.29, 3.027, 15.64], [1.539, 8.28, 24.555], [5.038, 9.651, 23.082], [5.012, 1.606, 20.546], [8.531, 0.116, 19.39], [1.539, 5.839, 24.612], [8.572, 1.584, 20.788], [6.782, 2.99, 22.607], [5.059, 6.8, 20.575], [3.993, 8.13, 16.036], [3.132, 7.236, 14.326], [4.841, 0.192, 17.094], [5.961, 9.276, 15.35], [0.102, 0.146, 14.272], [10.29, 6.303, 19.088], [8.492, 0.932, 15.423], [2.737, 3.975, 15.813], [6.35, 4.647, 15.633], [3.316, 1.392, 16.894], [3.226, 1.5, 18.775], [10.064, 8.947, 18.892], [2.92, 8.512, 17.353], [6.821, 4.071, 18.996], [8.808, 6.922, 14.817], [9.978, 2.842, 11.245], [4.787, 7.532, 13.442], [2.619, 3.483, 14.019], [9.253, 7.33, 16.658], [10.06, 2.966, 16.652], [6.942, 1.309, 18.917], [1.437, 4.634, 17.085]]}, "structure_after_r2SCAN": {"cell_angstrom": [10.5, 10.5, 30.0], "elements": "O O Si O Si Si Si O O O O Si O O O O O O O Si O Si O Si O Si Si O O Si O Si O O O O O Si O O Si O Si Si O O Si O O O O Si Si O O O Si O Si O O O O O O O O Si O Si Si O Hf O O Hf O Hf O O Hf O Hf O O O O O Hf Hf O O Hf O O O O Hf O O Hf O O O O O O O Hf Hf O O O O Hf O Hf O Hf Hf O O Hf Hf Hf O O Hf O O Hf O Hf O O O O Hf O Hf O O O O O Ti O Sr O O O Ti Ti Ti O O Ti O Ti O O O O Sr O O", "tags": "0111000110110110100101010110110110111100010001011111101100011000100111012211111112222121122112112121121111221221212222211222112122222111221121211111111111111111111111", "positions_angstrom": [[1.367, 3.552, 9.414], [0.848, 5.111, 11.487], [6.933, 4.776, 9.984], [6.295, 4.703, 13.937], [2.68, 0.043, 7.619], [1.785, 3.06, 7.918], [7.221, 2.867, 6.303], [4.919, 10.022, 12.854], [6.59, 8.59, 11.528], [1.906, 1.447, 7.851], [6.799, 0.69, 11.509], [5.088, 8.567, 12.133], [5.672, 4.278, 9.006], [1.699, 7.999, 16.747], [7.688, 6.888, 13.651], [3.459, 10.0, 8.965], [2.725, 1.021, 13.555], [0.466, 3.497, 6.993], [2.461, 7.602, 8.945], [1.702, 10.282, 13.585], [6.526, 1.433, 5.902], [10.701, 8.373, 17.216], [8.234, 2.994, 7.655], [7.488, 9.823, 10.947], [9.153, 5.465, 6.925], [7.176, 5.564, 12.85], [7.707, 1.8, 14.454], [6.089, 9.77, 7.136], [9.02, 9.68, 11.4], [5.619, 0.963, 12.585], [8.081, 5.749, 9.243], [10.552, 9.132, 11.26], [2.145, 2.766, 11.68], [5.876, 3.805, 6.516], [9.271, 8.636, 14.494], [10.638, 7.592, 11.734], [6.463, 5.613, 11.346], [0.993, 3.604, 10.964], [10.291, 7.312, 8.238], [7.688, 7.738, 7.713], [4.943, 3.433, 7.826], [10.034, 9.843, 16.716], [8.811, 6.591, 8.046], [9.366, 3.856, 6.773], [3.839, 0.305, 6.471], [3.885, 8.397, 11.085], [5.399, 0.698, 6.868], [3.551, 5.868, 15.252], [10.651, 3.845, 18.741], [8.403, 5.276, 15.662], [2.352, 8.965, 14.184], [0.88, 6.365, 12.5], [8.65, 3.302, 11.843], [5.242, 8.067, 8.926], [7.597, 3.406, 10.601], [10.615, 6.1, 13.925], [3.756, 8.474, 9.497], [8.5, 3.417, 5.383], [6.584, 8.789, 8.303], [4.611, 2.14, 12.2], [2.413, 6.653, 12.854], [1.533, 9.385, 7.322], [3.312, 3.668, 7.616], [7.314, 9.8, 9.352], [6.22, 1.255, 14.076], [0.505, 9.265, 9.715], [5.182, 1.82, 8.058], [9.711, 10.022, 15.121], [8.385, 2.256, 13.066], [3.138, 2.431, 12.88], [1.046, 8.33, 8.501], [1.05, 10.059, 12.117], [9.326, 9.688, 22.962], [5.828, 0.624, 24.489], [9.327, 6.852, 20.737], [2.398, 0.27, 19.159], [2.405, 1.692, 20.572], [6.033, 5.359, 18.939], [2.228, 4.175, 20.648], [2.613, 2.283, 16.148], [11.065, 2.74, 20.355], [11.073, 5.556, 22.68], [2.321, 4.437, 22.966], [4.076, 0.3, 22.677], [4.074, 5.548, 22.671], [9.317, 9.406, 20.826], [11.076, 0.306, 22.669], [8.58, 4.756, 12.545], [2.38, 5.422, 18.873], [7.576, 7.024, 24.062], [2.324, 0.622, 24.49], [4.195, 4.363, 18.953], [5.995, 0.152, 18.984], [2.321, 3.064, 24.44], [5.972, 5.452, 16.946], [2.225, 9.416, 20.711], [5.821, 3.066, 24.444], [9.309, 5.401, 19.267], [4.073, 3.022, 22.484], [5.878, 9.397, 20.791], [7.582, 2.726, 20.363], [9.323, 5.876, 24.496], [11.084, 1.168, 18.792], [2.782, 10.401, 17.151], [3.659, 7.016, 18.453], [4.16, 9.426, 18.922], [11.074, 8.279, 22.483], [7.575, 8.277, 22.479], [7.556, 7.996, 20.351], [11.075, 7.026, 24.068], [5.825, 5.875, 24.485], [7.709, 6.605, 18.853], [11.076, 3.03, 22.482], [7.614, 9.336, 18.82], [4.076, 7.021, 24.059], [4.075, 8.274, 22.475], [11.076, 1.772, 24.064], [7.577, 0.305, 22.672], [7.576, 1.77, 24.067], [4.128, 2.924, 20.355], [9.314, 4.15, 20.874], [9.326, 0.623, 24.49], [2.325, 9.688, 22.961], [4.075, 1.771, 24.068], [11.127, 7.812, 20.47], [5.906, 4.138, 20.818], [9.324, 8.318, 24.435], [4.059, 7.992, 20.367], [5.824, 8.316, 24.433], [9.327, 3.064, 24.437], [5.824, 4.433, 22.965], [7.576, 5.552, 22.674], [9.325, 4.44, 22.967], [2.402, 6.837, 20.659], [4.966, 3.118, 16.197], [7.773, 2.801, 15.683], [2.327, 8.316, 24.434], [5.826, 9.687, 22.961], [5.798, 1.638, 20.423], [9.304, 0.121, 19.219], [2.327, 5.875, 24.491], [9.355, 1.594, 20.645], [7.57, 3.026, 22.486], [5.724, 6.868, 20.339], [4.399, 8.309, 15.837], [3.364, 7.321, 14.264], [5.58, 0.256, 16.953], [6.486, 9.059, 15.032], [0.446, 0.335, 14.499], [11.072, 6.397, 18.942], [8.394, 0.443, 15.031], [3.402, 4.067, 15.728], [6.774, 4.433, 15.699], [4.124, 1.466, 16.782], [4.027, 1.6, 18.653], [10.814, 8.96, 18.774], [3.396, 8.571, 17.215], [7.633, 4.072, 18.85], [9.205, 6.72, 14.87], [10.076, 2.879, 11.244], [4.995, 7.53, 13.344], [3.122, 3.62, 13.943], [9.691, 7.246, 16.697], [10.846, 2.847, 16.594], [7.715, 1.327, 18.786], [2.144, 4.611, 17.052]]}, "run_times": ["melt and quench of 2 cells with the learned potential PET-MAD, 64 runs (166 atoms): 2,059 to 6,243 s each on 4 vCPUs (AMD EPYC, Intel Xeon).", "r²SCAN relaxation, 128 runs (166 atoms): 95 to 902 s each on 16 vCPUs (AMD EPYC, Intel Xeon).", "HSE06 single point, 4 runs (166 atoms): 474 to 616 s each on 16 vCPUs (AMD EPYC)."]}